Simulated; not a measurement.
{"formula": "Ta2Se", "space_group": "P4/nmm", "property": "barrier to an atom's migration", "of": {"atom": "Se", "mechanism": "vacancy", "path": "the easiest"}, "method": {"name": "r²SCAN+rVV10 in a supercell, on paths from nudged elastic bands in the learned potential PET-MAD", "program": "The DFT code, with UPET 0.3.1 and ASE 3.30 for the paths"}, "notes": ["The barrier is the least energy, above the lowest form of one isolated vacancy, at which the hops that were found join into an endless path. The energy to make the vacancy, its binding to other defects, and zero-point motion are left out.", "The supercell has 48 atoms and repeats every 9.5 Å, with the crystal's lattice held. The vacancy is neutral, since the crystal is a metal.", "The potential's own figures and the size corrections come from structures that the learned potential PET-MAD relaxed and DFT didn't. The potential was trained on r²SCAN.", "Each energy has its own size correction, for the strain between the defect and its periodic copies, which the potential finds in a cell of 192 atoms.", "The search follows a limited number of forms and hops, and can miss a lower path.", "Fixed settings of the search for hops, unless a run says otherwise: BFGS relaxes the defect's forms to 0.015 eV/Å or for 150 steps, whichever comes first. Each hop is first relaxed halfway along, in up to 5 of the roomiest ways past the atoms in between. Only hops that may bear on a barrier, and a few more, get a band, by one of those ways. Another way gets one only if its middle lies below that band's top, so a lower way can be missed. A band starts with 5 to 9 images between its ends, and has springs of 1 eV/Å² and the improved tangent. FIRE moves it to 0.3 eV/Å or for 25 steps, and then, with its top image climbing and looser limits for the others, to 0.04 eV/Å or for 80 steps. A band that passes a resting place is split there. A top image that hasn't settled is then moved on its own, by BFGS. A hop is given up if its ends relax to other places, if over 0.12 eV/Å is left on its top image, or if an atom jumps over 2.2 Å between images. In a larger cell BFGS relaxes each form and saddle to 0.01 eV/Å or for 110 steps, with a saddle kept from moving along its band. Any band still running 120 minutes into the search is stopped, and so is any relaxation at 180 minutes.", "Fixed settings of DFT's correction of a hop: it takes up to 10 quasi-Newton steps, which start from the potential's force constants and move no atom over 0.2 Å. They end once the next is predicted to change the energy by under 0.02 eV, or 0.06 after the last that is allowed, and that change is added. A saddle whose first forces reach 0.15 eV/Å (rms) is also tested by a step off it, if any step is left.", "The values leave out spin–orbit coupling."], "caution": "Some of these results are doubtful; see the notes after them.", "structure": {"origin_choice": 2, "cell": {"a": 3.367, "c": 9.983}, "sites": [["Ta", "2c", 0.25, 0.25, 0.0763], ["Ta", "2c", 0.25, 0.25, 0.7605], ["Se", "2c", 0.25, 0.25, 0.3606]], "relaxed_in": "r²SCAN+rVV10", "starting_structure": "a measured one from the Crystallography Open Database"}, "values": {"barrier_eV": 1.54, "path_crosses_the_crystal": "in the ab plane", "hops_calculated_in_DFT": [{"between": "two Se sites", "length_Å": 3.37, "direction": "along a", "saddle_above_the_lowest_form_eV": 1.54}], "neighbours_of_the_moving_atom": {"at_the_limiting_saddle": "2 Ta at 2.46 Å and 2 Se at 2.88 Å", "nearest_other_atom_there": "Se at 3.75 Å", "nearest_Ta_there_had_they_not_moved": "2.51 Å", "nearest_Ta_when_it_is_on_its_lattice_site": "5 at 2.67 to 2.84 Å"}, "size_correction_in_the_barrier_eV": -0.15, "by_the_learned_potential_alone": {"barrier_eV": 1.5, "energies_along_the_limiting_hop_without_size_correction_eV": [0.0, 0.4, 1.09, 1.51, 1.65, 1.53, 1.1, 0.4, 0.0], "limiting_hop_bows_by_Å": 0.7}}, "ground_state": {"method": "r²SCAN+rVV10", "program": "dft", "energy_above_hull_meV_per_atom": 0, "magnetic_order": "none"}, "notes_on_the_results": {"notes": ["On the potential's vacancy and saddle, r²SCAN+rVV10 found forces of 0.15 eV/Å (rms). Relaxing them in r²SCAN+rVV10 moved atoms by up to 0.05 Å. That took 1 step for the vacancy and 1 step for the saddle.", "Of 3 candidate hops, the potential has a finished band for 2. With no correction for the cell's size, it has the limiting hop's top at 1.65 eV. The lowest hop that this calculation left to the potential is one of 3.66 Å, with its top at 2.05 eV.", "No barrier is given for all three directions, since Se's sites don't join up in all three directions by hops of up to 6.3 Å, the longest that the search follows.", "To the potential this lattice is squeezed, with a mean pressure of 2.0 GPa, which can shift its own values.", "In the supercell the potential has 1.65 eV for the saddle that limits its own easiest path, and on the same structures, with no atom moved, a second potential, PET-OMat, has 1.74 eV.", "The remaining notes are on the crystal's structure and ground state.", "Learned potentials relaxed some other structures of this formula and put them higher, and DFT didn't calculate them, so one may still be lower."]}, "run_times": {"this_property": ["The learned potential PET-MAD, relaxations and nudged elastic bands for a vacancy's hops, then single points of the smaller cell in PET-OMat (47 atoms, at least 2 paths, minima and saddles relaxed again with 191 atoms): 71 s on 16 vCPUs (AMD EPYC).", "The learned potential PET-MAD, finite-difference Hessian to precondition DFT's steps, 2 runs (47 atoms): 32 to 33 s each on 4 vCPUs (Intel Xeon).", "r²SCAN+rVV10 single point, 5 runs (47 atoms, 54 k-points): 40 s to 2.3 min each on 16 vCPUs (AMD EPYC), summing to 6.6 min.", "Together these used 2.1 vCPU-hours."]}}